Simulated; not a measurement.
{"formula": "BaMnS2", "space_group": "Pnma", "property": "refractive index and optical absorption", "method": {"name": "r²SCAN+rVV10 by independent particles, moved to HSE06's gap, without excitons, local fields, phonons or spin–orbit coupling", "program": "dft", "known_error": "We have no test on magnets, and in our tests on 54 other crystals with direct gaps over 1.2 eV, it missed the refractive index measured below the gap by 3% on average."}, "notes": ["In a magnet one shift for all transitions is crude, and those within an ion's own shell, which colour many such crystals, are missing. Its magnetic order, with its orbitals, has less symmetry than the given structure, and so adds to any difference between polarisations. Domains, or warmth, would average that part out.", "The onsets share the error of HSE06's gap. In our tests on eight chalcogenides of divalent manganese, HSE06 missed the measured gap by 0.3 eV on average, and was about 1 eV too narrow in the one oxide.", "The remaining notes are on the crystal's structure and ground state.", "Without a U, the gap in r²SCAN+rVV10 of a compound with moments on an open d shell can be several times too narrow.", "r²SCAN+rVV10 can choose the wrong magnetic order, or give one to a crystal that really has none."], "structure": {"cell": {"a": 6.96, "b": 4.102, "c": 13.968}, "sites": [["Ba", "4c", 0.2487, 0.25, 0.1261], ["Mn", "4c", 0.2506, 0.25, 0.8626], ["S", "4c", 0.001, 0.25, 0.7497], ["S", "4c", 0.2502, 0.25, 0.451]], "relaxed_in": "r²SCAN+rVV10", "starting_structure": "a calculated one from the Materials Project"}, "values": {"refractive_index_at_long_wavelengths": 2.31, "electronic_permittivity": 5.32, "refractive_index_at_589_nm": 2.44, "refractive_index_at_589_nm_by_polarisation": {"along a": 2.41, "along b": 2.44, "along c": 2.46}, "birefringence_at_long_wavelengths": 0.047, "birefringence_at_589_nm": 0.05, "abbe_number": 13, "onset_of_direct_absorption_at_1_per_μm_eV": 3.21, "onset_above_band_gap_eV": 0.39, "onset_of_direct_absorption_at_10_per_μm_eV": 3.71, "direct_absorption_at_589_nm_per_μm": 0, "efficiency_of_an_ideal_solar_cell_0.5_μm_thick_by_direct_absorption_percent": 3.0}, "ground_state": {"method": "r²SCAN+rVV10", "program": "dft", "energy_above_hull_meV_per_atom": 0, "magnetic_order": "antiferromagnetic"}, "notes_on_the_results": {"notes": ["Every transition is moved up by 0.87 eV, which makes the least direct gap 2.82 eV, as in HSE06. That is also its band gap.", "The transition across r²SCAN+rVV10's least direct gap is forbidden or nearly so: its Kane energy 2|p|²/m is under 0.01 eV. The first transition at that point whose mean Kane energy is 1 eV or more lies 1.09 eV higher.", "Direct absorption that is under 1 per μm, but can still matter in a thick piece, begins at the least direct gap of 2.82 eV.", "Some polarisation reaches 1 per μm at 3.18 eV, and at 3.27 eV all of them do, a spread of 0.09 eV. By axis, it is first reached at 3.22 eV along a, 3.18 eV along b and 3.27 eV along c.", "Up to 10 eV, the mean ε₂, smoothed, has peaks of 7.2 at 4.6 eV and 6.3 at 7.4 eV.", "Sunlight (AM1.5G) offers 3.0 mA/cm² above the band gap of 2.82 eV, of which a film 500 nm thick on a mirror, with no reflection at its front, absorbs 1.3. With only the radiative loss of a perfect absorber with that gap, a film's efficiency would be 3.0%.", "The remaining notes are on the crystal's structure and ground state.", "The crystal's structure is within 0.1 Å of space group Cmcm."]}, "run_times": {"this_property": ["HSE06 single point (32 atoms, 12 k-points, spin-polarised): 6.4 min on 32 vCPUs (AMD EPYC).", "r²SCAN+rVV10 single point with independent-particle optics, 2 runs (32 atoms, 48 k-points, spin-polarised): 3.0 min (1 k-point for the optics, 135 empty bands) and 71 min (225 empty bands) on 16 vCPUs.", "Together these used 23 vCPU-hours."]}}